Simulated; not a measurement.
{"formula": "Na3TlCl6", "space_group": "C2", "property": "orbital make-up of the electronic states", "method": {"name": "r²SCAN+rVV10, with Löwdin's projections of the states", "program": "our DFT code", "known_error": "In our tests on 61 crystals, our DFT code and VASP agreed within 0.05 eV on a centre and 1 point on a share nine times in ten, but another choice of orbitals often changes a share by 10 to 60% of itself, and typically moves a centre by 0.1 eV, or by 0.3 for an early metal's d and 0.7 for a metal's p."}, "notes": ["Our DFT code projects the states on free atoms' orbitals, made orthogonal by Löwdin's method, and our own script averages over energy, so counts and shares are approximate.", "A shell's centre is the mean energy of the middle 80% of its filled states, over all its element's atoms, and its marks are the means around their 10% and 90% points. Its count includes its share of the bonds, so a formally empty shell has one too.", "Energies are from the valence-band top, and states are counted down to −17 eV. A shell may have gaps between its marks, so its centre is a mean and needn't be a level. Weight in a distant band can pull a mark far out, and the centre too.", "The shares of the highest filled and the lowest empty state are means over any states that are degenerate with them. Those within 0.3 eV can differ, since a flatter band nearby can outweigh that state.", "The rest of the states lies in shells that aren't named, such as most elements' outer s, or in no orbital, as between the atoms. Most metals' empty p shells aren't projected on, so their neighbours' counts and shares take in part of that weight.", "These states are calculated without spin–orbit coupling, which would split Tl 6p.", "The remaining notes are on the crystal's structure and ground state.", "The gap of a halide in r²SCAN+rVV10 is typically 25 to 35% too narrow, by our tests."], "values": {"filled_shells": {"Tl 6s": {"electrons_per_atom": 1.0, "centre_eV": -5.24, "lower_mark_eV": -11.6, "upper_mark_eV": -4.8}, "Tl 6p": {"electrons_per_atom": 1.3, "centre_eV": null, "lower_mark_eV": null, "upper_mark_eV": -1.9}, "Cl 3p": {"electrons_per_atom": 5.6, "centre_eV": -0.93, "lower_mark_eV": -2.4, "upper_mark_eV": -0.2}}, "shares_within_0.3_eV_of_the_valence_band_top_percent": {"Cl 3p": 98, "the rest": 2}, "shares_within_0.3_eV_of_the_conduction_band_bottom_percent": {"Cl 3p": 49, "Tl 6s": 44, "the rest": 7}, "shares_of_the_highest_filled_state_percent": {"Cl 3p": 98, "the rest": 2}, "shares_of_the_lowest_empty_state_percent": {"Cl 3p": 43, "Tl 6s": 39, "the rest": 18}}, "structure": {"cell": {"a": 6.836, "b": 11.711, "c": 6.74, "beta": 109.97}, "sites": [["Na", "2a", 0, 0, 0], ["Na", "2a", 0, 0.3305, 0], ["Na", "2b", 0, 0.4932, 0.5], ["Tl", "2a", 0, 0.6681, 0], ["Cl", "4c", 0.2337, 0.509, 0.2387], ["Cl", "4c", 0.2315, 0.6647, 0.7653], ["Cl", "4c", 0.2403, 0.8275, 0.2346]], "relaxed_in": "r²SCAN+rVV10", "starting_structure": "a calculated one, made by putting other elements into a structure from the Materials Project or the Crystallography Open Database and relaxing it with the learned potential PET-OMat"}, "ground_state": {"method": "r²SCAN+rVV10", "program": "our DFT code", "energy_above_hull_meV_per_atom": 4, "magnetic_order": "none"}, "notes_on_the_results": {"notes": ["Part of Tl 6p lies far down, among the s bands, which pull its lower mark down to −13.4 eV, and can pull its centre too, which comes out at −6.20 eV, so neither is given as a value."]}, "run_times": {"this_property": ["Our DFT code, r²SCAN+rVV10 single point with density of states (10 atoms, 100 k-points, 900-point k-mesh for the density of states): 22 s on 16 vCPUs (AMD EPYC)."]}}